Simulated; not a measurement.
{"film": "Ir", "face": "Ir(111)", "precursor": "Ir(acac)(CO)2", "co_reactants": ["H2O2"], "abbreviations": {"Hacac": "acetylacetone (enol), C5H8O2", "acac": "acetylacetonate, C5H7O2"}, "about": "A calculated cycle of thermal atomic layer deposition (ALD), in growth on one face of the film itself, so it says nothing of nucleation on another material. Its values are calculated, and use a measurement only where they say so. The precursor and the process may never have been tried, and volatility wasn't calculated. * marks an adsorbed species, (g) a gas and (s) a solid. Formulas show which atoms are joined, and no multiple bonds.", "caveat": "In rev-vdW-DF2's tests of this slab with Cl, CO and an adatom, a finer k-mesh than the energies' moved an energy of adsorption by up to 0.02 eV (1.0%), a wider cell (where the site was the same) by 0.05 eV (2.3%), and more held layers by 0.06 eV (2.9%), where the percentages are of those energies' mean size.", "series": ["Thermal ALD on Ir(111) with H2O2, in which the metal's precursor changes", "Thermal ALD on Ir(111) from Ir(acac)(CO)2, in which the co-reactant changes", "Thermal ALD from Ir(acac)(CO)2 and H2O2, in which the film or its face changes"], "conditions": "Ir(acac)(CO)2 at 10 Pa for 2 s, then H2O2 at 100 Pa for 10 s, each followed by 5 s in vacuum.", "method": {"slab": "The slab was cut from the crystal at rev-vdW-DF2's lattice (a = 3.859 Å), and is 11.1 Å thick, with its lowest 67% of atoms held.", "dft": "Plane-wave PAW DFT in our DFT code. Each adsorbed fragment and each step was calculated alone on a slab about 11 to 14 Å wide. Learned potentials proposed poses and paths, and rev-vdW-DF2 gave the structures and the adsorbates' harmonic vibrations. r²SCAN+rVV10, optB88-vdW and RPBE are single points on those. optB88-vdW is close kin to rev-vdW-DF2, so their agreement shows little. RPBE has no dispersion, and can leave a molecule unbound on those structures, which acts as a false barrier to its landing, so its kinetics means little for bulky precursors.", "network": "The steps were listed by rule: the loss of each ligand, the scissions of small fragments, chosen transfers of H and of ligands, and the ways to volatile products. A step outside that list may be faster. A metal complex or silane that any of our cycles doses is taken only in the pose in which it lands, even where a step makes it on the face. Some have a form that is lower by 0.2 to about 2 eV, so such a step can be far too slow. A larger ligand breaks down only by the one or two routes that a rough search with the learned potential PET-MAD found easiest, and takes H in one order. That choice matters: for one Ru precursor, adding other cycles' carbon fragments cut the growth 7 to 600 times, and the precursor's own deposition thousands of times.", "rates": "Harmonic transition-state theory, on the adsorbates' own modes less a saddle's lowest, with those under 50 cm⁻¹ raised to that, and ideal gases with their full entropy. There's no tunnelling, and equivalent paths count once. Diffusion and a molecule's landing in its adsorbed state are assumed to have no barrier. An atom joins or leaves a solid, with no barrier, as a bare adatom. On a flat face a lone one usually lies well above the solid, so the last ligand may leave more easily at a real step or island. A metal atom can also do so with one of the face's O, as at a kink, and in a further run with one halogen. Either can give etching, which may or may not be real. Where DFT's layers of a compound film's own elements, or of Al or Zn, gather into islands, atoms also pass straight between those and the solids, which can speed etching as well as growth, though a step's values are a lone adatom's. Other atoms first have to leave theirs.", "simulation": "Our own mean-field rate equations, with 15 sites a nm² and nothing fitted to measurements, ran from the clean face for up to 100 cycles. Residues can go on building up for thousands, so even a growth that isn't marked as still changing may later fall, or stop. By-products never return, one with a metal, Si or B but no C or H leaves no faster than its vapour pressure in that functional allows (where it isn't also a reactant, and the calculated solids and 100 Pa of O2 can make it up; RPBE's is often many powers of ten above the others', and can give false etching), and the face keeps its structure. In a cycle, residues stay on top and block the face, and a solid that their chemical potentials favour is only noted. The precursor was also run by itself, on the steps that all its cycles on this face share, and once more with its metal's carbides, nitrides, oxides and phosphides free to grow and one atomic layer of the film within reach. Any carbon of its own can also become graphite, with no barrier, in a third such run, and in no other. In those three its own O, and its N except on a nitride, are crowded as its other fragments are. No other solid has a surface of its own, so the model can miss the growth of an oxide that ends a real window. The cycles ended sooner only where they repeated exactly, or were very slow to integrate. Any others are marked as still changing if their deposit varied by over 5% plus 0.005 atoms a nm² in the last 30, unless they swing. A swing's mean can depend on the time steps. Bare foreign adatoms that are under 1e-20 a site name no solid, unless the face also holds islands of them, or bare carbon chains.", "crowding": "A fragment's binding weakens as in DFT's layers of it, or of one with the same two or more atoms other than H, and steeply beyond the densest, which a small cell can make too sharp for a large ligand. Any other, and NH3, is raised by the layer's spreading pressure times its van der Waals footprint, and if it's volatile by at most its binding. Any attraction in DFT's layers is left out, unless single atoms gather into islands. A gas with a calculated vapour pressure counts as volatile above 1e-4 Pa, a sharp switch that can itself start or stop the growth. Only this cycle's own layers lend their curves, so another cycle on this face may crowd the same fragment differently. A molecule that may lie on top of the layer takes almost no room, so one that evaporates slowly can pile up past a layer. A metal complex's saddle is raised as its reactants are, and any other by the mean of its two sides. There are no hydrogen bonds between unlike species, so NH3 and H2O are hindered too much. In 5678 of our rev-vdW-DF2 calculations of a fragment or a saddle in a layer of another, made after this rule was chosen, the mean rise was 0.52 eV, and 0.80 eV by this rule, whose mean error was 0.50 eV (77% of the rises' mean size). 40% of those layers were of O, CO, Cl or F, and 75% on pure metals. A full layer can jam, since a step's products need their whole size in it, which can give a false lack of growth. Growth can be very sensitive to those sizes: making one residue 7% smaller cut one cycle's a hundredfold, and giving fragments that differ only in H their own sizes, in place of one, moved some onsets by over 200 K, in several functionals alike. The model also assumes that H crowds only H, that bare metal atoms crowd only each other, that a co-reactant's own O, N, halogen, Si, B, Al or Zn species crowd only each other (but for O beside a halide or oxide precursor), and that all the rest crowd each other. In DFT's layers those groups do crowd each other. The assumption stands in for a real layer's defects and for reactions on top of it, so the groups' amounts can add up to more than a real face holds. One further run has a single group. Where a layer was calculated in two cells, and its lone fragment binds more strongly in the wider one than in the narrower, that gain is left out, as is any smaller repulsion."}, "checks_against_measurements": ["This model missed our pass mark against published processes (70% of each outcome right, and temperatures within 50 K, better than guessing their median and 75% in order). So did an earlier version, whose cases guided its changes. It ran at its own doses, on flat faces, and is fitted to no case, but wasn't built blind to any. Growth counted, self-limited or not, at any temperature that the paper tried, unless one foreign solid stayed favoured. The figures are rev-vdW-DF2's. Its new cases are too few for a pass. Of 6 processes that grew the metal, it grew it in 3, but all of those are just old cases with one more dose. In 6 that grew an oxide or a nitride, it grew no metal, but nothing else either. For 7 precursors, its temperatures of decomposition were a mean 219 K from the published ones (42% of the absolute temperature; +162 K with its sign), or 120 K (23%; +40 K) if their carbon can become graphite, against 85 K for guessing their median. Many of the published ones are only upper bounds, and one is disputed. On the old cases, which are no test of the changes, it grew the metal in 19 of the 24 that did (RPBE in 4, and rev-vdW-DF2 in 2 if every adsorbate crowds every other), and wrongly in 3 of the 11 that didn't. It was off by 78 K (16%; +58 K) in 18 lowest reported temperatures of growth, against 47 K for guessing, and by 267 K (50%; +255 K) in 8 of decomposition, or 126 K (24%; +37 K) with graphite, against 86 K. Temperatures outside 50 to 650 °C count as those ends, and without graphite 9 of the 15 precursors didn't decompose below 650 °C. Most of the processes that grew the metal burn the ligands of Ru, Rh or Ir, and none confirms the model's growth from a chloride, or of a silicide or an aluminide.", "Against the tabulated enthalpies of 26 whole reactions of 12 precursors (halides, carbonyls and RuO₄), for each molecule of precursor, the mean absolute error was 1.57 eV (47% of the mean size) in rev-vdW-DF2, 1.59 (47%) in r²SCAN+rVV10, 1.94 (57%) in optB88-vdW and 1.76 (52%) in RPBE. Every one was too far uphill in every method, so the methods' spread doesn't show this error. VASP repeated three of them in all but RPBE, and was a further 0.05 to 0.36 eV uphill (2% to 13% of the error). In rev-vdW-DF2, 93 differences between them of over 0.3 eV (5.1 on average) were 15% off, and 95% had the right sign. So rev-vdW-DF2 missed our pass mark (0.5 eV and 15%). For 3 that burn two precursors' ligands, the mean absolute error was 5.53 eV (8.9% of the mean size) in rev-vdW-DF2, 4.46 (7.1%) in r²SCAN+rVV10, 5.67 (9.1%) in optB88-vdW and 4.88 (7.8%) in RPBE. So rev-vdW-DF2 missed our pass mark (the same).", "Against 15 barriers of small molecules on Ru, Rh, Ir and NiAl, derived from measurements (three are those of functionals that match molecular beams, one of them RPBE), the mean absolute error was 0.41 eV (46% of the mean size) in rev-vdW-DF2, 0.50 (55%) in r²SCAN+rVV10, 0.35 (39%) in optB88-vdW and 0.16 (18%) in RPBE. On average rev-vdW-DF2 put the 7 from the gas 0.56 eV (77%) too low, the 5 splittings on the surface 0.29 eV (31%) too low and the 3 recombinations 0.28 eV (22%) too high. In rev-vdW-DF2, 29 differences between them of over 0.2 eV (0.87 on average) were 58% off, and 86% had the right sign. So rev-vdW-DF2 missed our pass mark (0.2 eV and 25%, with differences under 50% off and 85% right in sign). RPBE met it. Trends between faces are barely tested. No measured case had a halogen, a precursor or a large ligand, or was on Mo or a silicide.", "Against 9 binding energies of H, O and small molecules on Ru, Rh and Ir, derived from measurements, the mean absolute error was 0.33 eV (29% of the mean size) in rev-vdW-DF2, 0.49 (43%) in r²SCAN+rVV10, 0.33 (29%) in optB88-vdW and 0.29 (25%) in RPBE. In rev-vdW-DF2, all of them were too strong. RPBE's error is mostly that of NH₃ and two alkanes, which it binds too weakly or not at all. In rev-vdW-DF2, 7 differences between them of over 0.2 eV (0.61 on average) were 25% off, and 100% had the right sign. So rev-vdW-DF2 missed our pass mark (0.2 eV and 25%, with differences under 50% off and 85% right in sign). Trends between faces are barely tested. No measured case had a halogen, a precursor or a large ligand, or was on Mo or a compound."], "this_network": {"fragments": 63, "steps": {"with a saddle": 122, "with no saddle on their lowest proposed path": 1, "with an estimated top": 3, "left out for want of a value": 2}, "layers": 11, "left_out": ["CH3CH* + O* → CH3C* + OH*", "OOH* → O2* + H*"]}, "how_steps_are_given": "Each functional's list is the reaction energy and the barrier (electronic, in eV), and log10 of the rate constant per second at 200, 300 and 400 °C. All are for the bare face, and count from reactants that lie apart, so crowding changes them. A rate is the constant times each reactant's coverage, and a landing's is for one site at its dose's pressure. The bonds and the prefactor are rev-vdW-DF2's, and the prefactor goes with the electronic barrier at 300 °C. The lists of fastest steps rank only scissions, chosen transfers and desorption, and not additions or most other reverse steps, which may be faster.", "cycle": {"simulation": "rev-vdW-DF2's at 250 °C", "outcome": "self-limited growth", "its last cycle's balance for each Ir atom, to two figures, without traces but with side reactions, which an endless supply of gas can make huge": "Ir(acac)(CO)2(g) + 12 H2O2(g) → Ir(s) + 6.4 CO2(g) + 0.56 CO(g) + 1.5 H2(g) + 0.21 O2(g) + 14 H2O(g)", "route": "One closed route along that cycle's net flows, for one unit of Ir. Others run beside it, so its net reaction needn't be the balance.", "net": {"reaction": "Ir(acac)(CO)2(g) + 27/2 H2O2(g) → Ir(s) + 7 CO2(g) + 17 H2O(g)", "electronic energy, and free energy at 200, 300 and 400 °C with each gas at 1 bar, in eV": {"rev-vdW-DF2": [-42.3, -48.59, -49.83, -51.03], "r²SCAN+rVV10": [-43.74, -50.03, -51.27, -52.47], "optB88-vdW": [-42.05, -48.33, -49.57, -50.78], "RPBE": [-43.38, -49.67, -50.9, -52.11]}, "agreement": "The functionals agree on the sign at 300 °C, where they differ by up to 1.70 eV, or 3% of its mean size.", "by_other_methods": {"about": "Enthalpy at 298 K, partly from measurement. The gases and the solid's free atoms are in each method, in Gaussians, with rev-vdW-DF2's vibrations. The atoms condense by their elements' measured enthalpies of sublimation (CRC Handbook, 2000), and a compound forms from its elements in rev-vdW-DF2. It has no spin–orbit coupling, whose lowering of a heavy atom would put deposition further downhill. No rate or simulation uses it. Against the tabulated enthalpies of 12 reductions of gaseous halides and oxides by H₂, the mean absolute error was 0.46 eV (20% of the mean size) in ωB97M-V, 0.55 (23%) in ωB97M(2) and 0.35 (15%) in CCSD(T). So ωB97M-V missed our pass mark (0.5 eV and 15%). On the 26 reactions by which the slabs' methods were checked, the mean absolute error was 0.72 eV (21% of the mean size) in ωB97M-V, 0.85 (25%) in ωB97M(2) and 0.32 (9.4%) in CCSD(T). On the 3 that burn ligands, the mean absolute error was 1.68 eV (2.7% of the mean size) in ωB97M-V, 1.68 (2.7%) in ωB97M(2) and 0.32 (2.1%) in CCSD(T) (on the 1 that gave a value). No scored case had Rh or Ir.", "enthalpy_at_25_°C_eV": {"CCSD(T)": -45.19, "ωB97M-V": -44.69, "ωB97M(2)": -44.73}}}, "doses": [{"dose": "Ir(acac)(CO)2", "sum": "Ir(acac)(CO)2(g) + 9/2 O* → Ir(s) + CH3C(C)O* + 3 CO2(g) + 3/2 H2O(g) + CH*", "steps": [{"step": "Ir(acac)(CO)2(g) → Ir(acac)(CO)2*", "rev-vdW-DF2": [-2.99, 0.0, 3.6, 3.6, 3.6], "r²SCAN+rVV10": [-3.57, 0.0, 3.6, 3.6, 3.6], "optB88-vdW": [-3.0, 0.0, 3.6, 3.6, 3.6], "RPBE": [-0.96, 0.0, 3.6, 3.6, 3.6]}, {"step": "Ir(acac)(CO)2* → Ir(acac)(CO)* + CO*", "rev-vdW-DF2": [-0.07, 0.42, 7.6, 8.3, 8.8], "r²SCAN+rVV10": [-0.07, 0.35, 8.3, 8.9, 9.4], "optB88-vdW": [-0.08, 0.45, 7.3, 8.1, 8.6], "RPBE": [-0.33, 0.79, 3.7, 5.1, 6.1], "bonds_at_the_saddle": "Ir–C 2.91 Å", "log10_prefactor": 12.0}, {"step": "Ir(acac)(CO)* → Ir(acac)* + CO*", "rev-vdW-DF2": [-0.04, 0.33, 8.7, 9.2, 9.6], "r²SCAN+rVV10": [-0.18, 0.22, 9.8, 10.1, 10.4], "optB88-vdW": [0.06, 0.34, 8.5, 9.1, 9.5], "RPBE": [0.39, 0.83, 3.3, 4.8, 5.9], "bonds_at_the_saddle": "Ir–C 2.63 Å", "log10_prefactor": 12.1}, {"step": "Ir(acac)* + O* → IrO(acac)*", "rev-vdW-DF2": [0.09, 0.68, 6.9, 8.2, 9.2], "r²SCAN+rVV10": [0.17, 0.87, 4.8, 6.5, 7.7], "optB88-vdW": [-0.02, 0.58, 7.8, 9.0, 9.9], "RPBE": [-0.37, 0.0, 13.0, 13.1, 13.1], "bonds_at_the_saddle": "Ir–O 2.52 Å", "log10_prefactor": 14.2}, {"step": "IrO(acac)* → IrO* + acac*", "note": "Its top is the highest of several saddles.", "rev-vdW-DF2": [-0.57, 0.53, 7.4, 8.3, 9.0], "r²SCAN+rVV10": [-0.61, 0.53, 7.4, 8.3, 9.0], "optB88-vdW": [-0.43, 0.56, 7.0, 8.0, 8.7], "RPBE": [-0.21, 0.91, 3.4, 5.0, 6.2], "bonds_at_the_saddle": "Ir–O 2.07 Å", "log10_prefactor": 13.0}, {"step": "acac* → CH3C(O)CC(CH3)O* + H*", "rev-vdW-DF2": [-0.39, 0.5, 9.4, 10.2, 10.7], "r²SCAN+rVV10": [-0.48, 0.52, 9.2, 10.0, 10.5], "optB88-vdW": [-0.36, 0.51, 9.2, 10.0, 10.6], "RPBE": [-0.46, 0.32, 11.2, 11.7, 12.0], "bonds_at_the_saddle": "C–H 1.48 Å", "log10_prefactor": 14.5}, {"step": "CH3C(O)CC(CH3)O* → CH3C(C)O* + CH3CO*", "rev-vdW-DF2": [-0.19, 0.73, 5.0, 6.3, 7.1], "r²SCAN+rVV10": [-0.17, 0.74, 4.9, 6.2, 7.1], "optB88-vdW": [-0.17, 0.83, 4.0, 5.4, 6.4], "RPBE": [-0.48, 0.88, 3.5, 5.0, 6.0], "bonds_at_the_saddle": "C–C 1.90 Å", "log10_prefactor": 12.7}, {"step": "CH3CO* → CH2CO* + H*", "rev-vdW-DF2": [0.23, 0.95, 3.2, 4.7, 5.8], "r²SCAN+rVV10": [0.11, 0.88, 3.9, 5.4, 6.4], "optB88-vdW": [0.33, 1.08, 1.8, 3.5, 4.8], "RPBE": [0.49, 1.19, 0.6, 2.6, 4.0], "bonds_at_the_saddle": "C–H 1.48 Å", "log10_prefactor": 13.1}, {"step": "CH2CO* → CHCO* + H*", "rev-vdW-DF2": [-0.23, 0.38, 10.8, 11.3, 11.7], "r²SCAN+rVV10": [-0.17, 0.45, 10.1, 10.7, 11.2], "optB88-vdW": [-0.22, 0.42, 10.3, 10.9, 11.4], "RPBE": [-0.35, 0.26, 12.1, 12.4, 12.6], "bonds_at_the_saddle": "C–H 1.43 Å", "log10_prefactor": 14.7}, {"step": "CHCO* → CO* + CH*", "rev-vdW-DF2": [-1.31, 0.41, 9.4, 10.1, 10.6], "r²SCAN+rVV10": [-1.49, 0.37, 9.9, 10.5, 10.9], "optB88-vdW": [-1.3, 0.44, 9.2, 9.9, 10.4], "RPBE": [-1.37, 0.39, 9.6, 10.3, 10.8], "bonds_at_the_saddle": "C–C 1.66 Å", "log10_prefactor": 13.7}, {"step": "IrO* → Ir(s) + O*, as at a kink, with no saddle by assumption", "reaction_energy_eV": {"rev-vdW-DF2": -0.83, "r²SCAN+rVV10": -0.92, "optB88-vdW": -0.75, "RPBE": -0.41}}, {"step": "CO* + O* → CO2*", "times": "3", "rev-vdW-DF2": [0.8, 1.28, -0.9, 1.5, 3.2], "r²SCAN+rVV10": [0.99, 1.42, -2.3, 0.4, 2.2], "optB88-vdW": [0.75, 1.3, -1.0, 1.4, 3.0], "RPBE": [0.36, 1.35, -1.5, 1.0, 2.7], "bonds_at_the_saddle": "O–C 1.76 Å", "log10_prefactor": 12.8}, {"step": "CO2* → CO2(g)", "times": "3", "rev-vdW-DF2": [0.17, 0.17, 12.3, 12.5, 12.6], "r²SCAN+rVV10": [0.26, 0.26, 11.4, 11.7, 11.9], "optB88-vdW": [0.22, 0.22, 11.8, 12.0, 12.2], "RPBE": [-0.1, 0.0, 13.0, 13.1, 13.1], "log10_prefactor": 14.0}, {"step": "H* + O* → OH*", "times": "3/2", "rev-vdW-DF2": [0.26, 1.18, 1.0, 3.1, 4.6], "r²SCAN+rVV10": [0.29, 1.33, -0.6, 1.8, 3.5], "optB88-vdW": [0.25, 1.21, 0.7, 2.9, 4.4], "RPBE": [0.2, 1.17, 1.1, 3.2, 4.7], "bonds_at_the_saddle": "O–H 1.43 Å", "log10_prefactor": 13.5}, {"step": "OH* + H* → H2O*", "times": "3/2", "rev-vdW-DF2": [-0.23, 0.56, 7.7, 8.6, 9.3], "r²SCAN+rVV10": [-0.18, 0.68, 6.4, 7.5, 8.4], "optB88-vdW": [-0.23, 0.57, 7.5, 8.5, 9.2], "RPBE": [-0.38, 0.49, 8.4, 9.3, 9.8], "bonds_at_the_saddle": "O–H 1.48 Å", "log10_prefactor": 13.6}, {"step": "H2O* → H2O(g)", "times": "3/2", "rev-vdW-DF2": [0.53, 0.53, 10.0, 10.8, 11.3], "r²SCAN+rVV10": [0.7, 0.7, 8.2, 9.3, 10.1], "optB88-vdW": [0.52, 0.52, 10.1, 10.9, 11.4], "RPBE": [0.08, 0.08, 13.0, 13.1, 13.1], "log10_prefactor": 15.5}]}, {"dose": "H2O2", "sum": "CH3C(C)O* + 27/2 H2O2(g) + CH* → 4 CO2(g) + 31/2 H2O(g) + 9/2 O*", "steps": [{"step": "CH3C(C)O* → CH3CO* + C*", "rev-vdW-DF2": [-0.16, 0.63, 5.1, 6.3, 7.0], "r²SCAN+rVV10": [-0.36, 0.52, 6.3, 7.2, 7.8], "optB88-vdW": [-0.11, 0.71, 4.3, 5.6, 6.5], "RPBE": [0.12, 0.95, 1.7, 3.4, 4.6], "bonds_at_the_saddle": "C–C 1.96 Å", "log10_prefactor": 11.8}, {"step": "H2O2(g) → H2O2*", "times": "27/2", "rev-vdW-DF2": [-0.66, 0.0, 5.1, 5.1, 5.1], "r²SCAN+rVV10": [-0.84, 0.0, 5.1, 5.1, 5.1], "optB88-vdW": [-0.66, 0.0, 5.1, 5.1, 5.1], "RPBE": [-0.08, 0.0, 2.8, 2.9, 2.9]}, {"step": "H2O2* → 2 OH*", "times": "27/2", "rev-vdW-DF2": [-2.38, 0.07, 12.1, 12.3, 12.4], "r²SCAN+rVV10": [-2.59, 0.11, 11.8, 12.0, 12.1], "optB88-vdW": [-2.38, 0.07, 12.2, 12.3, 12.4], "RPBE": [-2.07, 0.14, 11.4, 11.7, 11.8], "bonds_at_the_saddle": "O–O 1.58 Å", "log10_prefactor": 12.9}, {"step": "2 OH* → H2O* + O*", "times": "31/2", "rev-vdW-DF2": [-0.49, 0.0, 13.0, 13.1, 13.1], "r²SCAN+rVV10": [-0.47, 0.0, 13.0, 13.1, 13.1], "optB88-vdW": [-0.48, 0.0, 13.0, 13.1, 13.1], "RPBE": [-0.58, 0.0, 13.0, 13.1, 13.1], "bonds_at_the_saddle": "O–H 1.23 Å, H–O 1.20 Å", "log10_prefactor": 13.1}, {"step": "CH3CO* + O* → CH3C(O)O*", "rev-vdW-DF2": [-0.36, 1.0, 1.7, 3.5, 4.8], "r²SCAN+rVV10": [-0.37, 1.04, 1.3, 3.2, 4.6], "optB88-vdW": [-0.38, 1.03, 1.4, 3.3, 4.6], "RPBE": [-0.57, 1.1, 0.6, 2.7, 4.1], "bonds_at_the_saddle": "C–O 1.69 Å", "log10_prefactor": 12.4}, {"step": "CH3C(O)O* → CH2C(O)O* + H*", "rev-vdW-DF2": [0.4, 1.3, -0.1, 2.1, 3.6], "r²SCAN+rVV10": [0.25, 1.21, 0.9, 2.9, 4.3], "optB88-vdW": [0.49, 1.42, -1.4, 1.0, 2.7], "RPBE": [0.81, 1.68, -4.1, -1.3, 0.8], "bonds_at_the_saddle": "C–H 1.44 Å", "log10_prefactor": 13.5}, {"step": "CH2C(O)O* → CHC(O)O* + H*", "rev-vdW-DF2": [0.13, 0.65, 7.8, 8.9, 9.6], "r²SCAN+rVV10": [0.24, 0.77, 6.6, 7.9, 8.8], "optB88-vdW": [0.16, 0.71, 7.3, 8.4, 9.2], "RPBE": [-0.07, 0.45, 10.0, 10.6, 11.1], "bonds_at_the_saddle": "C–H 1.48 Å", "log10_prefactor": 14.6}, {"step": "CHC(O)O* → CO2* + CH*", "rev-vdW-DF2": [-0.68, 0.59, 7.8, 8.8, 9.5], "r²SCAN+rVV10": [-0.68, 0.59, 7.8, 8.8, 9.6], "optB88-vdW": [-0.7, 0.65, 7.2, 8.3, 9.1], "RPBE": [-1.05, 0.65, 7.1, 8.3, 9.1], "bonds_at_the_saddle": "C–C 1.86 Å", "log10_prefactor": 14.0}, {"step": "H2O* → H2O(g)", "times": "31/2", "values": "as above"}, {"step": "CH* + O* → HCO*", "times": "2", "rev-vdW-DF2": [0.29, 1.7, -4.9, -1.7, 0.5], "r²SCAN+rVV10": [0.35, 1.84, -6.3, -2.9, -0.5], "optB88-vdW": [0.21, 1.69, -4.7, -1.6, 0.6], "RPBE": [0.12, 1.67, -4.5, -1.4, 0.8], "bonds_at_the_saddle": "C–O 1.88 Å", "log10_prefactor": 13.2}, {"step": "HCO* → CO* + H*", "times": "2", "rev-vdW-DF2": [-1.07, 0.51, 8.8, 9.6, 10.2], "r²SCAN+rVV10": [-1.16, 0.61, 7.7, 8.8, 9.5], "optB88-vdW": [-1.07, 0.5, 8.9, 9.7, 10.3], "RPBE": [-1.24, 0.36, 10.4, 10.9, 11.3], "bonds_at_the_saddle": "C–H 1.18 Å", "log10_prefactor": 14.1}, {"step": "C* + O* → CO*", "rev-vdW-DF2": [-1.25, 1.87, -6.5, -3.0, -0.6], "r²SCAN+rVV10": [-1.18, 2.06, -8.5, -4.7, -2.0], "optB88-vdW": [-1.36, 1.87, -6.5, -3.0, -0.6], "RPBE": [-1.66, 1.83, -6.0, -2.6, -0.3], "bonds_at_the_saddle": "C–O 1.82 Å", "log10_prefactor": 13.4}, {"step": "CO* + O* → CO2*", "times": "3", "values": "as above"}, {"step": "CO2* → CO2(g)", "times": "4", "values": "as above"}, {"step": "H* + O* → OH*", "times": "4", "values": "as above"}]}]}, "competing_reactions": {"fastest_steps_of_each_reactant_and_ligand": {"Ir(acac)(CO)2*": [{"step": "Ir(acac)(CO)2* → Ir(acac)(CO)* + CO*", "values": "as above"}, {"step": "Ir(acac)(CO)2* → Ir(CH3C(O)CC(CH3)O)(CO)2* + H*", "rev-vdW-DF2": [-0.22, 1.02, 3.0, 4.6, 5.7], "r²SCAN+rVV10": [-0.32, 0.99, 3.4, 4.9, 6.0], "optB88-vdW": [-0.03, 1.22, 0.9, 2.8, 4.2], "RPBE": [0.31, 1.53, -2.5, 0.1, 1.9], "bonds_at_the_saddle": "C–H 1.48 Å", "log10_prefactor": 13.6}, {"step": "Ir(acac)(CO)2* → Ir(CO)2* + acac*", "note": "Its top is the highest of several saddles.", "rev-vdW-DF2": [0.35, 1.16, 0.5, 2.6, 4.1], "r²SCAN+rVV10": [0.35, 1.17, 0.5, 2.6, 4.0], "optB88-vdW": [0.43, 1.21, 0.0, 2.2, 3.7], "RPBE": [0.48, 1.47, -2.7, -0.1, 1.8], "bonds_at_the_saddle": "Ir–O 2.51 Å", "log10_prefactor": 12.8}, {"step": "Ir(acac)(CO)2* → Ir(acac)(CO)2(g)", "rev-vdW-DF2": [2.99, 2.99, -12.9, -7.4, -3.6], "r²SCAN+rVV10": [3.57, 3.57, -19.0, -12.5, -7.9], "optB88-vdW": [3.0, 3.0, -13.0, -7.5, -3.7], "RPBE": [0.96, 0.96, 8.7, 10.4, 11.5], "log10_prefactor": 18.9}], "H2O2*": [{"step": "acac* + H2O2* → Hacac* + OOH*", "rev-vdW-DF2": [0.07, 0.07, 12.2, 12.4, 12.6], "r²SCAN+rVV10": [0.06, 0.06, 12.2, 12.5, 12.6], "optB88-vdW": [0.05, 0.05, 12.3, 12.6, 12.7], "RPBE": [0.15, 0.15, 11.3, 11.5, 11.5], "bonds_at_the_saddle": "O–H 1.23 Å, O–H 1.24 Å", "log10_prefactor": 13.0}, {"step": "H2O2* → 2 OH*", "values": "as above"}, {"step": "H2O2* → H2O2(g)", "rev-vdW-DF2": [0.66, 0.66, 9.1, 10.2, 10.9], "r²SCAN+rVV10": [0.84, 0.84, 7.1, 8.6, 9.5], "optB88-vdW": [0.66, 0.66, 9.0, 10.1, 10.9], "RPBE": [0.08, 0.08, 13.0, 13.1, 13.1], "log10_prefactor": 16.0}], "acac*": [{"step": "acac* + H2O2* → Hacac* + OOH*", "values": "as above"}, {"step": "acac* → CH3C(O)CC(CH3)O* + H*", "values": "as above"}, {"step": "acac* → CH3C(CH)O* + CH3CO*", "rev-vdW-DF2": [-0.71, 0.39, 9.1, 9.8, 10.3], "r²SCAN+rVV10": [-0.8, 0.41, 9.0, 9.7, 10.2], "optB88-vdW": [-0.7, 0.37, 9.3, 10.0, 10.4], "RPBE": [-0.94, 0.36, 9.5, 10.1, 10.6], "bonds_at_the_saddle": "C–C 2.10 Å", "log10_prefactor": 13.2}], "CO*": [{"step": "CO* → CO(g)", "rev-vdW-DF2": [2.18, 2.18, -6.5, -2.7, 0.0], "r²SCAN+rVV10": [2.43, 2.43, -9.2, -4.8, -1.8], "optB88-vdW": [2.13, 2.13, -6.0, -2.3, 0.4], "RPBE": [1.8, 1.8, -2.5, 0.7, 2.9], "log10_prefactor": 16.5}, {"step": "CO* → C* + O*", "rev-vdW-DF2": [1.25, 3.12, -20.5, -14.8, -10.8], "r²SCAN+rVV10": [1.18, 3.24, -21.8, -15.9, -11.8], "optB88-vdW": [1.36, 3.23, -21.7, -15.8, -11.7], "RPBE": [1.66, 3.49, -24.5, -18.1, -13.6], "bonds_at_the_saddle": "C–O 1.82 Å", "log10_prefactor": 12.6}]}, "the_precursor_alone": {"about": "One dose and purge of the precursor on the clean face at 400 °C, in rev-vdW-DF2's simulation.", "gases_given_off_less_taken_up_per_nm2": {"CO(g)": 46, "H2(g)": 26, "C2H2(g)": 14, "Ir(acac)(CO)2(g)": -12, "CH2CO(g)": 0.66}, "left_on_each_nm2": {"C*": 3.1, "CH*": 1.4, "C2*": 0.85, "CHC*": 0.3}, "one_of_its_routes": "Ir(acac)(CO)2(g) → Ir(s) + 3/2 C2H2(g) + 4 CO(g) + 2 H2(g)", "steps": [{"step": "Ir(acac)(CO)2(g) → Ir(acac)(CO)2*", "values": "as above"}, {"step": "Ir(acac)(CO)2* → Ir(acac)(CO)* + CO*", "values": "as above"}, {"step": "Ir(acac)(CO)* → Ir(acac)* + CO*", "values": "as above"}, {"step": "Ir(acac)* → Ir(CH3C(O)CC(CH3)O)* + H*", "rev-vdW-DF2": [-0.18, 0.9, 5.1, 6.5, 7.6], "r²SCAN+rVV10": [-0.25, 0.91, 4.9, 6.4, 7.5], "optB88-vdW": [-0.1, 0.95, 4.4, 6.0, 7.2], "RPBE": [0.08, 1.09, 3.0, 4.9, 6.1], "bonds_at_the_saddle": "C–H 1.50 Å", "log10_prefactor": 14.4}, {"step": "Ir(CH3C(O)CC(CH3)O)* → Ir* + CH3C(O)CC(CH3)O*", "rev-vdW-DF2": [0.32, 0.93, 3.7, 5.5, 6.7], "r²SCAN+rVV10": [0.33, 0.97, 3.3, 5.1, 6.4], "optB88-vdW": [0.27, 0.83, 4.8, 6.3, 7.4], "RPBE": [0.18, 0.78, 5.3, 6.7, 7.8], "bonds_at_the_saddle": "Ir–O 2.68 Å", "log10_prefactor": 13.6}, {"step": "CH3C(O)CC(CH3)O* → CH3C(C)O* + CH3CO*", "values": "as above"}, {"step": "CH3C(C)O* → CH3CO* + C*", "values": "as above"}, {"step": "CH3CO* → CH2CO* + H*", "times": "2", "values": "as above"}, {"step": "CH2CO* → CHCO* + H*", "times": "2", "values": "as above"}, {"step": "CHCO* → CO* + CH*", "times": "2", "values": "as above"}, {"step": "CO* → CO(g)", "times": "4", "values": "as above"}, {"step": "C* + H* → CH*", "rev-vdW-DF2": [-0.47, 0.63, 6.5, 7.6, 8.4], "r²SCAN+rVV10": [-0.37, 0.68, 6.0, 7.2, 8.1], "optB88-vdW": [-0.5, 0.66, 6.2, 7.3, 8.2], "RPBE": [-0.54, 0.62, 6.6, 7.7, 8.5], "bonds_at_the_saddle": "C–H 1.53 Å", "log10_prefactor": 13.2}, {"step": "2 CH* → C2H2*", "times": "3/2", "rev-vdW-DF2": [0.63, 1.26, -0.6, 1.8, 3.5], "r²SCAN+rVV10": [0.71, 1.31, -1.2, 1.3, 3.0], "optB88-vdW": [0.56, 1.23, -0.3, 2.0, 3.6], "RPBE": [0.58, 1.23, -0.3, 2.0, 3.6], "bonds_at_the_saddle": "C–C 2.33 Å", "log10_prefactor": 12.9}, {"step": "C2H2* → C2H2(g)", "times": "3/2", "rev-vdW-DF2": [3.06, 3.06, -14.7, -9.2, -5.3], "r²SCAN+rVV10": [3.38, 3.38, -18.1, -12.0, -7.7], "optB88-vdW": [2.89, 2.89, -13.0, -7.7, -4.0], "RPBE": [2.31, 2.31, -6.8, -2.6, 0.3], "log10_prefactor": 17.7}, {"step": "2 H* → H2*", "times": "2", "rev-vdW-DF2": [0.96, 1.01, 4.0, 6.0, 7.3], "r²SCAN+rVV10": [1.18, 1.19, 2.2, 4.4, 6.0], "optB88-vdW": [0.88, 0.95, 4.7, 6.5, 7.8], "RPBE": [0.77, 0.93, 4.9, 6.7, 7.9], "bonds_at_the_saddle": "H–H 0.76 Å", "log10_prefactor": 14.9}, {"step": "H2* → H2(g)", "times": "2", "rev-vdW-DF2": [0.05, 0.05, 11.1, 11.0, 11.0], "r²SCAN+rVV10": [0.06, 0.06, 11.0, 10.9, 10.9], "optB88-vdW": [0.06, 0.06, 11.0, 10.9, 10.9], "RPBE": [-0.02, 0.0, 11.8, 11.6, 11.5], "log10_prefactor": 11.4}, {"step": "Ir* → Ir(s)", "reaction_energy_eV": {"rev-vdW-DF2": -1.83, "r²SCAN+rVV10": -1.93, "optB88-vdW": -1.73, "RPBE": -1.72}}]}, "by_thermodynamics": {"about": "Each reactant's most favourable overall reaction by itself or with the film, whatever its rate, among the calculated solids and this network's gases, by rev-vdW-DF2's free energy at 300 °C.", "Ir(acac)(CO)2": {"reaction": "Ir(acac)(CO)2(g) → Ir(s) + 13/4 C(s) + 2 CO2(g) + 7/4 CH4(g)", "electronic energy, and free energy at 200, 300 and 400 °C with each gas at 1 bar, in eV": {"rev-vdW-DF2": [-2.57, -4.21, -4.52, -4.82], "r²SCAN+rVV10": [-2.59, -4.23, -4.54, -4.84], "optB88-vdW": [-2.44, -4.08, -4.39, -4.69], "RPBE": [-2.17, -3.81, -4.12, -4.43]}, "agreement": "The functionals agree on the sign at 300 °C, where they differ by up to 0.42 eV, or 10% of its mean size."}, "H2O2": {"reaction": "1/2 Ir(s) + H2O2(g) → 1/2 IrO2(s) + H2O(g)", "electronic energy, and free energy at 200, 300 and 400 °C with each gas at 1 bar, in eV": {"rev-vdW-DF2": [-2.42, -2.28, -2.25, -2.22], "r²SCAN+rVV10": [-2.63, -2.5, -2.47, -2.43], "optB88-vdW": [-2.54, -2.4, -2.37, -2.34], "RPBE": [-2.03, -1.9, -1.87, -1.83]}, "agreement": "The functionals agree on the sign at 300 °C, where they differ by up to 0.60 eV, or 27% of its mean size."}}, "decomposition_in_the_gas": {"method": "Single points in Gaussian bases in our DFT code, on PBE0-D3(BJ) structures, for the single steps that a search with the learned potential OrbMol-v2 found likeliest. Saddles have transition-state theory's rates, and bonds that break without one a ceiling, from rejoining at every collision. The rates are for 10 Pa of the vapour in 100 Pa of N2, and are forward ones alone, so less is lost where the products rejoin. Surfaces, chains and routes of several steps aren't counted, and can be far faster. Against 5 measured rates of silanes' and aluminium alkyls' eliminations at high pressure, the rates were off by a mean factor of 18.1 in ωB97M-V, 19.8 in PBE0-D3(BJ) and 86.0 in r²SCAN-D4. As free-energy barriers, in ωB97M-V, 8 differences between them of over 0.2 eV (0.68 on average) were 29% off, and 100% had the right sign. So ωB97M-V missed our pass mark (tenfold, with differences under 50% off and 85% right in sign). No transition metal's rate was checked, nor the slowing at low pressure. These rates aren't in the simulation.", "Ir(acac)(CO)2": {"fastest_at_400_°C": "Ir(acac)(CO)2 → Ir(acac)(CO) + CO", "log10 of a ceiling on the calculated channels' forward rate per second at 200, 300 and 400 °C": {"ωB97M-V": [-11.7, -6.4, -2.7], "PBE0-D3(BJ)": [-14.8, -9.0, -5.0], "r²SCAN-D4": [-15.8, -9.8, -5.7], "ωB97M(2)": [-13.8, -8.1, -4.2], "CCSD(T)": [-12.9, -7.4, -3.6]}}, "H2O2": {"fastest_at_400_°C": "H2O2 → 2 OH", "doubts": ["The total lacks H2O2 → H2 + O2, which has no rate but may be faster."], "log10 of a ceiling on the calculated channels' forward rate per second at 200, 300 and 400 °C": {"ωB97M-V": [-11.9, -8.1, -5.5], "PBE0-D3(BJ)": [-11.1, -7.5, -4.9], "r²SCAN-D4": [-10.5, -7.0, -4.5], "ωB97M(2)": [-12.1, -8.3, -5.6], "CCSD(T)": [-11.5, -7.8, -5.2]}}}}, "simulated_growth": {"about": "Simulated every 25 °C. Growth is the metal's atoms a nm² in the last cycle, and counts from 0.15. It's unlimited, as in chemical vapour deposition, if it's over 30 or if a dose of the precursor by itself still deposits over a quarter as much after 200 to 1,900 s of it, on the shared steps, which lack any traps or routes that this cycle's add. That deposit may then still be changing, by tenfold or more. What one reactant deposits otherwise is named at about that share, and etching is a net loss of the metal. Such rates assume an endless supply of gas. Self-limited growth needn't be saturated, since the cycle may clear the residues that stop a reactant by itself. A window is where growth is self-limited, the metal's share of the deposit is within 9 at.% of the film's, the precursor doesn't go on depositing with its residues, and no foreign solid is named. One is named only if it's favoured at the end of every dose (in unlimited growth, of the precursor's), among the elements and the incomplete set of compounds, nearly all binary, that were calculated. The face also has to hold over one atom a nm² of each of its foreign elements, even if only in whole ligands, so a solid may be favoured within a window too. Of several, the one that gains most for each of its atoms is named, though another may be more stable. All four functionals put every checked deposition from a halide, a carbonyl or RuO4 too far uphill, by about half of its enthalpy's mean size, so a lack of growth, or etching, may be false even where they agree.", "doubt": "The precursor's carbon has no sink in the model's main runs, so any that stays shuts the face, and limits the growth by assumption. A lack of deposition by the precursor alone, or a window's upper end, is therefore no sign that it's stable. In the other limit, if its carbon can also become graphite with no barrier, which may be too easy, the precursor alone first goes on depositing at 175 °C in rev-vdW-DF2. Only bare C atoms and chains become graphite, so any other fragments can jam the face, and delay that by over 100 K. IrO2 or IrO3 leaves as fast as its vapour pressure in the model allows at 325 to 600 and 650 °C in rev-vdW-DF2; 500 to 650 °C in r²SCAN+rVV10; 325 to 650 °C in optB88-vdW. That rate is an upper bound, and the pressure can be several powers of ten off, so any etching, onset or end of growth there is unsure. Up to 400 °C the film is etched as IrO3 in only some functionals (100 to 400 °C in RPBE), so that may be their error. At 100 °C that gas's vapour pressure is about 1e-16 Pa in rev-vdW-DF2, 1e-25 Pa in r²SCAN+rVV10, 1e-17 Pa in optB88-vdW and 1e3 Pa in RPBE. Whether rev-vdW-DF2 has a window rests on which adsorbates are assumed to crowd each other.", "rev-vdW-DF2": {"outcomes": {"50 to 125 °C": "no growth of Ir, with solid C favoured", "150 to 175 °C": "self-limited growth, with solid C favoured", "200 to 300 °C": "self-limited growth", "325 to 400 °C": "unlimited growth, with solid C favoured", "425 to 650 °C": "etching"}, "°C": [100, 150, 200, 250, 300, 350, 400], "Ir in a cycle": [0, 0.78, 3.0, 3.3, 3.9, 4.5, 5.1], "Ir from the precursor alone, with no sink for its carbon": [0, 0.015, 0, 0.018, 0.36, 2.4, 8.9], "Ir from the precursor alone, if its residues can form solids, and its carbon graphite, with no barrier": [0, 0.11, 1.5, 22, 220, 1600, 8200], "C left in broken ligands by its first dose": [6.7, 5.9, 7.4, 13, 13, 8.8, 6.8], "at_125_°C_where_the_cycles_give_no_growth": {"left_on_each_nm2": {"O*": 12, "CH3C(O)O*": 5.4, "CH3C(C)O*": 0.36, "CH3C(CH)O*": 0.28}}}, "r²SCAN+rVV10": {"outcomes": {"50 to 100 °C": "no growth of Ir, with solid C favoured", "125 to 150 °C": "self-limited growth, with solid C favoured", "175 to 350 °C": "self-limited growth", "375 to 650 °C": "unlimited growth, with solid C favoured"}, "°C": [100, 150, 200, 250, 300, 350, 400], "Ir in a cycle": [0, 2.5, 3.0, 3.6, 3.7, 4.4, 11], "Ir from the precursor alone, with no sink for its carbon": [0, 0.0058, 0, 0, 0.11, 0.95, 7.5], "Ir from the precursor alone, if its residues can form solids, and its carbon graphite, with no barrier": [0, 0.021, 0.37, 4.4, 47, 370, 2200], "C left in broken ligands by its first dose": [7.5, 6.3, 5.0, 8.2, 10, 9.7, 8.7], "at_100_°C_where_the_cycles_give_no_growth": {"left_on_each_nm2": {"O*": 12, "CH3C(O)O*": 6.0, "IrO(acac)*": 0.19}, "most_limiting_step": "CH3C(O)O* → CH2C(O)O* + H*, in the dose and purge of H2O2. Its barrier on the bare face is 1.21 eV. Made ten times faster both ways, it raises the growth a few cycles later from 2.7e-05 to 0.042, the most of 1 tried that pile up no residue. Over the last 20 of 200 more cycles the mean growth is 0.23 with that haste, and 2.9e-05 without."}}, "optB88-vdW": {"outcomes": {"50 to 175 °C": "no growth of Ir, with solid C favoured", "200 to 225 °C": "self-limited growth, with solid C favoured", "250 to 325 °C": "self-limited growth", "350 to 475 °C": "unlimited growth, with solid C favoured", "500 to 650 °C": "etching"}, "°C": [100, 150, 200, 250, 300, 350, 400], "Ir in a cycle": [0, 0, 1.2, 3.0, 3.7, 4.9, 8.2], "Ir from the precursor alone, with no sink for its carbon": [0, 0.008, 0, 0.0073, 0.21, 1.9, 8.3], "Ir from the precursor alone, if its residues can form solids, and its carbon graphite, with no barrier": [0, 0.12, 2.1, 33, 340, 2400, 12000], "C left in broken ligands by its first dose": [7.3, 6.3, 11, 16, 16, 12, 5.7], "at_175_°C_where_the_cycles_give_no_growth": {"left_on_each_nm2": {"O*": 7.2, "CH3C(O)O*": 5.8, "IrO3*": 1.7, "CH3C(C)O*": 0.3}, "most_limiting_step": "None was confirmed. Making 2 O* → O2* ten times faster both ways raises the growth a few cycles later from -8.4e-06 to 0.00054, the most of 18 tried that pile up no residue, but that gain fades. Over the last 20 of 200 more cycles the mean growth is -7.3e-07 with that haste, and -2.3e-06 without. No other step was followed so long."}}, "RPBE": {"outcomes": {"50 to 75 °C": "no growth of Ir, with solid C favoured", "100 to 275 °C": "etching, with solid C favoured", "300 to 650 °C": "etching"}, "°C": [100, 150, 200, 250, 300, 350, 400], "Ir in a cycle": [-0.36, -2.2, -8.8, -26, -61, -120, -210], "Ir from the precursor alone, with no sink for its carbon": [0, 0, 0, 0, 0, 0, 0], "Ir from the precursor alone, if its residues can form solids, and its carbon graphite, with no barrier": [0, 0.0072, 0.036, 0.32, 0.53, 0.47, 0.38], "C left in broken ligands by its first dose": [0, 0.23, 0.91, 0.76, 0.98, 0.93, 0.73], "at_75_°C_where_the_cycles_give_no_growth": {"left_on_each_nm2": {"O*": 7.4, "CH3C(O)O*": 2.6, "CH*": 0.74, "C*": 0.45}}}, "rev-vdW-DF2, if every adsorbate crowds every other": {"50 to 275 °C": "no growth of Ir, with solid C favoured", "300 °C": "self-limited growth, with solid C favoured", "325 to 425 °C": "unlimited growth, with solid C favoured", "450 to 650 °C": "etching"}}, "one_simulated_cycle": {"about": "Cycle 3 of rev-vdW-DF2's simulation at 250 °C, on each nm². Only the largest amounts are given.", "doses": [{"dose": "Ir(acac)(CO)2", "gases_given_off_less_taken_up": {"CO2(g)": 9.6, "H2(g)": 5.1, "Ir(acac)(CO)2(g)": -3.3, "CO(g)": 1.9, "H2O(g)": 0.63}, "left_after_its_purge": {"CH*": 5.0, "CH3C(C)O*": 2.1, "O*": 0.53, "CH2C*": 0.14, "CCO*": 0.08, "CH3C*": 0.066}}, {"dose": "H2O2", "gases_given_off_less_taken_up": {"H2O(g)": 45, "H2O2(g)": -39, "CO2(g)": 12, "O2(g)": 0.69, "H2(g)": 0.027}, "left_after_its_purge": {"O*": 11}}]}, "simulated_window_up_to_400_°C": {"rev-vdW-DF2": "200 to 300 °C", "r²SCAN+rVV10": "175 to 350 °C", "optB88-vdW": "250 to 325 °C", "RPBE": "none", "agreement": "The functionals disagree on whether there is one.", "rev-vdW-DF2, if every adsorbate crowds every other": "none", "rev-vdW-DF2, if the steps whose tops weren't found have no barrier": "200 to 300 °C", "what the precursor's own deposition leaves of each window if its carbon can also become graphite with no barrier": {"rev-vdW-DF2": "none", "r²SCAN+rVV10": "175 to 200 °C", "optB88-vdW": "none"}, "caveat": "Within rev-vdW-DF2's window, a long dose of the precursor by itself favours solid C. It might go on decomposing on that solid, which the model can't show, so a real window may end far lower.", "solids_within_a_cycle": "At 250 °C rev-vdW-DF2 favours solid C after Ir(acac)(CO)2, by 1.01 eV an atom; and IrO2 after H2O2, by 0.51 eV an atom. The model keeps such atoms on top, for another dose to remove, so a real film may be less pure, or that solid.", "self-limited growth, without the window's other conditions": {"rev-vdW-DF2": "150 to 300 °C", "r²SCAN+rVV10": "125 to 350 °C", "optB88-vdW": "200 to 325 °C", "RPBE": "none"}}}